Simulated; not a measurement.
{"formula": "CsCdMnCl6", "space_group": "C2", "property": "refractive index and optical absorption", "method": {"name": "r²SCAN+U+rVV10 by independent particles, moved to HSE06's gap, without excitons, local fields, phonons or spin–orbit coupling", "program": "dft", "known_error": "We have no test on magnets, and in our tests on 54 other crystals with direct gaps over 1.2 eV, it missed the refractive index measured below the gap by 3% on average."}, "notes": ["The onsets share the error of HSE06's gap. In our tests on 44 magnetic insulators of 3d metals, HSE06 missed the measured gap, mostly an edge of absorption, by 0.7 eV on average, and was usually too wide.", "Coordinates of k are in the reciprocal axes of the conventional cell.", "The remaining notes are on the crystal's structure and ground state.", "In our tests on five chlorides and bromides, the gap in r²SCAN with a U was up to 1.5 eV too narrow.", "r²SCAN+U+rVV10 can choose the wrong magnetic order, or give one to a crystal that really has none."], "caution": "Some of these results are doubtful; see the notes after them.", "structure": {"cell": {"a": 6.79, "b": 10.807, "c": 7.725, "beta": 93.79}, "sites": [["Cs", "2a", 0, 0, 0], ["Cd", "2b", 0, 0.6736, 0.5], ["Mn", "2b", 0, 0.3197, 0.5], ["Cl", "4c", 0.1398, 0.4735, 0.6746], ["Cl", "4c", 0.1709, 0.1732, 0.6709], ["Cl", "4c", 0.2098, 0.8061, 0.7089]], "relaxed_in": "r²SCAN+U+rVV10 (U = 1.7 eV on Mn)", "starting_structure": "a calculated one from the Alexandria database"}, "values": {"refractive_index_at_long_wavelengths": 1.76, "electronic_permittivity": 3.1, "refractive_index_at_589_nm": 1.92, "refractive_index_at_589_nm_by_polarisation": {"at 35° from c": 1.75, "at 39° from a": 1.97, "along b": 2.03}, "birefringence_at_long_wavelengths": 0.166, "birefringence_at_589_nm": 0.275, "abbe_number": null, "onset_of_direct_absorption_at_1_per_μm_eV": 2.1, "onset_above_band_gap_eV": 0.05, "onset_of_direct_absorption_at_10_per_μm_eV": 2.85, "direct_absorption_at_589_nm_per_μm": 1.2, "efficiency_of_an_ideal_solar_cell_0.5_μm_thick_by_direct_absorption_percent": 12.8}, "ground_state": {"method": "r²SCAN+U+rVV10", "program": "dft", "energy_above_hull_meV_per_atom": 59, "magnetic_order": "ferromagnetic", "kind_of_order_is_decided_in_this_method": false}, "notes_on_the_results": {"notes": ["Every transition is moved up by 1.10 eV, which makes the least direct gap 2.06 eV, as in HSE06. The band gap in HSE06 is 2.04 eV, and without phonons nothing is absorbed between the two.", "The transition across r²SCAN+U+rVV10's least direct gap, at a point near k = (0, 0.56, 0.5), is weak: its Kane energy 2|p|²/m is 0.02 eV, as a mean over polarisations. The first transition at that point whose mean Kane energy is 1 eV or more lies 2.63 eV higher.", "Some polarisation reaches 1 per μm at 2.07 eV, and at 2.15 eV all of them do, a spread of 0.08 eV. The first polarisation lies at 12° from a and the last perpendicular to the ab plane, 80° apart.", "Up to 9 eV, the mean ε₂, smoothed by 0.1 eV, has 5 peaks, of which the lowest in energy and the most prominent are 1.0 at 2.9 eV, 1.2 at 3.6 eV, 2.0 at 4.8 eV and 1.7 at 6.3 eV.", "Light of 589 nm lies above the direct gap, so the index there is the real part of a complex one, which we haven't tested and which can change fast with the wavelength. The mean index rises by 0.1336 from 656 to 486 nm, for an Abbe number of 6.9, which doesn't count, since the crystal absorbs at or near those wavelengths.", "Sunlight (AM1.5G) offers 13.6 mA/cm² above the band gap of 2.04 eV, of which a film 500 nm thick on a mirror, with no reflection at its front, absorbs 8.1. With only the radiative loss of a perfect absorber with that gap, a film's efficiency would be 12.8%. That is as uncertain as the absorption near the edge.", "The shift exceeds the gap that it corrects, so the strength of the absorption near the edge is uncertain. Where that absorption is strong, the index is uncertain too, even at long wavelengths. In a magnet one shift for all transitions is crude, and those within an ion's own shell, which colour many such crystals, are missing.", "The remaining notes are on the crystal's structure and ground state.", "The magnetic order is undecided, since the lowest states are too close to rank with confidence."]}, "run_times": {"this_property": ["HSE06 single point with band energies (9 atoms, 24 k-points, bands at 4 k-points, spin-polarised): 46 s on 16 vCPUs (Intel Xeon).", "r²SCAN+U+rVV10 single point with independent-particle optics (9 atoms, 196 k-points, 100 bands, k·p interpolation between the k-points, spin-polarised): 2.6 min on 16 vCPUs (Intel Xeon).", "r²SCAN+U+rVV10 single point with independent-particle optics (9 atoms, 196 k-points, 1 k-point for the optics, 20 empty bands, spin-polarised): 74 s on 16 vCPUs (Intel Xeon).", "Together these used 74 vCPU-minutes."]}}